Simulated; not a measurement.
{"formula": "Cu2GaBS4", "space_group": "I-4", "property": "point defect", "of": {"defect": "S vacancy"}, "method": {"name": "HSE06 supercell at one k-point, with the atoms held where r²SCAN left them after a search in PBEsol, and corrected for its size", "program": "VASP 6.6.1, with our DFT code for the band gap and the permittivities, and pydefect 0.10.1 for the correction", "known_error": "Seven anion vacancies' levels were 0.5 eV from measured ones on average."}, "notes": ["Charges from +2 to −4 were calculated, in a supercell of 48 atoms whose images lie 9.5 Å apart. There, at one mean-value k-point, away from Γ, VASP relaxed 20 defect structures with PBEsol, and then, with r²SCAN, the best at each charge that the defect held. A relaxation stops, often at its first step in the second functional, once it is predicted to gain under 4 meV more in the first or 8 meV in the second, and that gain is counted. One that runs out of steps may have up to 50 meV left. The size correction (after Kumagai and Oba) uses a static permittivity of 9.4 to 9.7 by axis.", "The remaining notes are on the crystal's structure and ground state.", "r²SCAN puts Cu's and Ag's filled d levels too high, so such a compound's gap is typically 0.6 to 1.1 eV too narrow, and can close."], "caution": "Some of these results are doubtful; see the notes after them.", "structure": {"cell": {"a": 5.138, "c": 9.851}, "sites": [["Cu", "2a", 0, 0, 0], ["Cu", "2c", 0, 0.5, 0.25], ["Ga", "2b", 0, 0, 0.5], ["B", "2d", 0, 0.5, 0.75], ["S", "8g", 0.2185, 0.2778, 0.8627]], "relaxed_in": "r²SCAN", "starting_structure": "a calculated one from the Open Quantum Materials Database"}, "values": {"host_band_gap_eV": 3.08, "stable_charges": [2, 0, -1, -2], "further_charges_may_be_stable": true, "transition_levels": [{"charges": "+2/0", "above_valence_band_eV": 0.45, "below_conduction_band_eV": 2.63}, {"charges": "0/-1", "above_valence_band_eV": 1.93, "below_conduction_band_eV": 1.15}, {"charges": "-1/-2", "above_valence_band_eV": 2.21, "below_conduction_band_eV": 0.87}]}, "ground_state": {"method": "r²SCAN", "program": "our DFT code", "energy_above_hull_meV_per_atom": 9, "magnetic_order": "none"}, "notes_on_the_results": {"notes": ["VASP then ran HSE06 on seven of the defect's structures and on the perfect cell, with the atoms held. Those are the states that were stable in r²SCAN or might become so, and the hybrid hasn't tested any other charge. The valence-band top is the perfect cell's highest level, moved by r²SCAN's step from its k-point to the true top, and the gap of 3.1 eV is HSE06's by our DFT code.", "The study in r²SCAN has these doubts. A charge more negative than −2 would be unusual for this defect, and isn't counted. Whether a charge more negative than −2 is stable isn't known, since that turns on an energy that this method can't give. The hybrid ran only on its structures, so a level beside a charge of −4 isn't settled here either.", "As the Fermi level rises through the gap, the defect's charge seems to go from +2 to 0, then −1, then −2, then −4. (+2/0) lies 0.45 eV above the valence-band top and 2.63 eV below the conduction-band bottom. It takes more than one electron at once (negative U), and there the charge +1 lies 1.07 eV higher. (0/−1) lies 1.93 eV above the valence-band top and 1.15 eV below the conduction-band bottom. (−1/−2) lies 2.21 eV above the valence-band top and 0.87 eV below the conduction-band bottom. (−2/−4) isn't settled, and came out 3.05 eV above the valence-band top and 0.03 eV below the conduction-band bottom. It takes more than one electron at once (negative U), and there the charge −3 lies 0.13 eV higher.", "Counting from the valence-band top, the study from r²SCAN's energies, in the same gap, has (+2/0) at 0.42 eV; (0/−1) at 1.84 eV; (−1/−2) at 2.21 eV; (−2/−4) at 3.01 eV. Not all of that study's levels are settled.", "At a charge of +2, its nearest B (at first 1.95 Å away) moves about 0.55 Å outwards, its 2 nearest Cu (at first 2.26 to 2.32 Å away) move about 0.5 Å outwards, and its nearest Ga (at first 2.29 Å away) moves about 0.85 Å outwards. At a charge of 0, its nearest B (at first 1.95 Å away) moves about 0.55 Å outwards, its 2 nearest Cu (at first 2.26 to 2.32 Å away) move about 0.45 Å inwards, and its nearest Ga (at first 2.29 Å away) moves about 0.6 Å inwards. At a charge of −1, with one unpaired electron and 58% of the atoms' spin on one B, one Cu and one Ga, one Cu atom nearby moves 1.7 Å towards the site, and then has 1 B at 2.09 Å, 1 Cu at 2.44 Å and 1 Ga at 2.44 Å. At a charge of −2, one Cu atom nearby moves 1.7 Å towards the site, and then has 1 B at 2.01 Å, 1 Ga at 2.41 Å and 1 Cu at 2.46 Å. At a charge of −4, one Ga atom nearby moves 1.8 Å, into the empty site, and then has 1 B at 2.12 Å and 2 Cu at 2.38 Å.", "That near the conduction-band bottom, and at so high a charge, (−2/−4) may not lie in the gap at all, given the error of the correction for the cell's size. At a charge of −4 the defect has more electrons than its kind usually holds. The extra electrons may be trapped on the host's atoms beside it, and no run shows whether they would be lower if trapped far away.", "At a charge of −4 it has in effect become Ga on S's site beside a vacancy of Ga. No barrier to that change was calculated, so a plain vacancy may persist, with other levels. Only the nearest neighbours are listed, so longer bonds may be left out.", "HSE06 often makes so wide a gap too narrow, by a few tenths of an eV or, in the widest, by over 2 eV, so levels may lie further from one edge or both than is given, and one just inside the true gap may be missed."]}, "run_times": {"this_property": ["Our DFT code, r²SCAN single point (8 atoms, 75 k-points): 9 s on 4 vCPUs (AMD EPYC).", "Our DFT code, HSE06 single point with band energies (8 atoms, 75 k-points, bands at 5 k-points): 46 s on 16 vCPUs (AMD EPYC).", "Our DFT code, r²SCAN single point with band energies (8 atoms, 128 k-points, bands at 4 k-points): 9 s on 4 vCPUs (AMD EPYC).", "Our DFT code, r²SCAN DFPT Γ-point phonons, permittivity and Born charges with their ground state (8 atoms, 128 k-points, further k-points of its own for the field's response): 21 s on 16 vCPUs (AMD EPYC).", "pydefect, finite-size charge corrections, 28 runs: 2 to 3 s each on 4 vCPUs, summing to 66 s.", "Its runs, timed or not, include those on the perfect crystal, and the semilocal search for the defect's structures."]}}